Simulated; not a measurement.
{"formula": "Sr2NpO5(OH)", "space_group": "P1", "property": "orbital make-up of the electronic states", "method": {"name": "r²SCAN, with Löwdin's projections of the states", "program": "our DFT code", "known_error": "In our tests on 61 crystals, our DFT code and VASP agreed within 0.05 eV on a centre and 1 point on a share nine times in ten, but another choice of orbitals often changes a share by 10 to 60% of itself, and typically moves a centre by 0.1 eV, or by 0.3 for an early metal's d and 0.7 for a metal's p."}, "notes": ["Our DFT code projects the states on free atoms' orbitals, made orthogonal by Löwdin's method, and our own script averages over energy, so counts and shares are approximate.", "A shell's centre is the mean energy of the middle 80% of its filled states, over all its element's atoms, and its marks are the means around their 10% and 90% points. Its count includes its share of the bonds, so a formally empty shell has one too.", "What a shell has below the lowest energy that is counted, as in the 2s bands of N, O and F, is left out, so its count can be short.", "Energies are from the valence-band top, and states are counted down to −12 eV. A shell may have gaps between its marks, so its centre is a mean and needn't be a level. Weight in a distant band can pull a mark far out, and the centre too.", "In reality the 5f states of Np are much changed by spin–orbit coupling and by correlation, which are left out, so their figures are only a rough guide.", "The shares of the highest filled and the lowest empty state are means over any states that are degenerate with them. Those within 0.3 eV can differ, since a flatter band nearby can outweigh that state.", "The rest of the states lies in shells that aren't named, such as most elements' outer s, or in no orbital, as between the atoms. Most metals' empty p shells aren't projected on, so their neighbours' counts and shares take in part of that weight.", "The empty d shell of Sr is projected on for the shares, and not for the counts.", "The d shells of Sr and Np are wide enough to take in part of the neighbours' states, so their weight in the filled states can be too high.", "The remaining notes are on the crystal's structure and ground state.", "Where empty 5f levels set the gap, that in r²SCAN can be far narrower than a hybrid functional's, and we haven't tested it against measurement.", "With spin–orbit coupling a gap in r²SCAN is usually too narrow, so it needn't be nearer the real one than the gap without."], "values": {"filled_shells": {"Np 6d": {"electrons_per_atom": 1.7, "centre_eV": -3.15, "lower_mark_eV": -4.1, "upper_mark_eV": -2.3}, "Np 5f": {"electrons_per_atom": 3.5, "centre_eV": -1.89, "lower_mark_eV": -2.8, "upper_mark_eV": -0.4}, "O 2p": {"electrons_per_atom": 4.7, "centre_eV": -1.99, "lower_mark_eV": -3.8, "upper_mark_eV": -0.4}, "H 1s": {"electrons_per_atom": 0.3, "centre_eV": -5.7, "lower_mark_eV": -5.8, "upper_mark_eV": -4.3}}, "shares_within_0.3_eV_of_the_valence_band_top_percent": {"O 2p": 78, "Np 5f": 11, "Sr 4d": 4, "the rest": 8}, "shares_within_0.3_eV_of_the_conduction_band_bottom_percent": {"Np 5f": 95, "O 2p": 4, "the rest": 1}, "shares_of_the_highest_filled_state_percent": {"O 2p": 78, "Np 5f": 13, "Sr 4d": 1, "the rest": 8}, "shares_of_the_lowest_empty_state_percent": {"Np 5f": 96, "O 2p": 3}}, "structure": {"cell": {"a": 4.736, "b": 6.139, "c": 6.278, "alpha": 106.01, "beta": 106.05, "gamma": 112}, "sites": [["Sr", "1a", 0, 0, 0], ["Sr", "1a", 0.1212, 0.4147, 0.6512], ["Np", "1a", 0.5611, 0.6912, 0.3125], ["O", "1a", 0.015, 0.9482, 0.3873], ["O", "1a", 0.1232, 0.4652, 0.2736], ["O", "1a", 0.4119, 0.8122, 0.0564], ["O", "1a", 0.4512, 0.3837, 0.0179], ["O", "1a", 0.6436, 0.0335, 0.633], ["O", "1a", 0.7257, 0.6002, 0.5895], ["H", "1a", 0.4255, 0.0278, 0.5912]], "relaxed_in": "r²SCAN", "starting_structure": "a calculated one from the Alexandria database"}, "ground_state": {"method": "r²SCAN", "program": "our DFT code", "energy_above_hull_meV_per_atom": 76, "magnetic_order": "none"}, "run_times": {"this_property": ["Our DFT code, r²SCAN single point with density of states, 2 runs (10 atoms, 175 k-points, 1,540-point k-mesh for the density of states): 32 to 33 s each on 16 vCPUs (AMD EPYC).", "Of these, the runs added for the analysis of the shells (methods run: r²SCAN) used 8.5 vCPU-minutes.", "Of these, the runs added for the analysis of the band edges (methods run: r²SCAN) used 8.8 vCPU-minutes.", "A calculation may also rest on runs that weren't added for it."]}}